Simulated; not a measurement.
{"formula": "CuV3O8", "space_group": "P-1", "property": "Raman spectrum", "method": {"name": "harmonic modes at Γ, from force constants by displacements in r²SCAN", "program": "The DFT code, with our own scripts for the modes and their symmetries", "known_error": "In our tests on 11 magnets with a gap, ten of them with a U, half of 62 measured Raman lines were met within 1.2%, and nine in ten within 3.8%."}, "notes": ["Only a few kinds of bond are examined in naming a mode's motion, so it may also stretch others.", "Scattering by magnons is left out.", "The remaining notes are on the crystal's structure and ground state.", "r²SCAN binds monovalent Cu in oxides too weakly against divalent Cu and the metal, by about 0.1 eV for each Cu atom in our test against measurement. So it makes Cu₂O unstable against CuO and Cu, though the real one is stable.", "r²SCAN can choose the wrong magnetic order, or give one to a crystal that really has none."], "caution": "The crystal's structure or ground state is in some doubt; see the notes after the results.", "values": {"lines_allowed_by_symmetry": 15, "strongest_line_cm-1": null, "strongest_line_percent_of_area": null, "strongest_line_efficiency_1e-9_per_cm_per_sr": null, "total_efficiency_1e-9_per_cm_per_sr": null, "lines": [{"frequency_cm-1": 123, "symmetry": "Ag", "kinetic_energy_and_motion": "O 65%, V 35%"}, {"frequency_cm-1": 167, "symmetry": "Ag", "kinetic_energy_and_motion": "O 64%, V 36%"}, {"frequency_cm-1": 186, "symmetry": "Ag", "kinetic_energy_and_motion": "O 86%"}, {"frequency_cm-1": 233, "symmetry": "Ag", "kinetic_energy_and_motion": "O 57%, V 43%"}, {"frequency_cm-1": 245, "symmetry": "Ag", "kinetic_energy_and_motion": "O 97%"}, {"frequency_cm-1": 339, "symmetry": "Ag", "kinetic_energy_and_motion": "O 84%, V 16%"}, {"frequency_cm-1": 347, "symmetry": "Ag", "kinetic_energy_and_motion": "O 91%"}, {"frequency_cm-1": 385, "symmetry": "Ag", "kinetic_energy_and_motion": "O 75%, V 25%"}, {"frequency_cm-1": 399, "symmetry": "Ag", "kinetic_energy_and_motion": "O 92%"}, {"frequency_cm-1": 424, "symmetry": "Ag", "kinetic_energy_and_motion": "O 95%"}, {"frequency_cm-1": 461, "symmetry": "Ag", "kinetic_energy_and_motion": "O 97%; stretches V–O"}, {"frequency_cm-1": 594, "symmetry": "Ag", "kinetic_energy_and_motion": "O 58%, V 42%; stretches V–O"}, {"frequency_cm-1": 713, "symmetry": "Ag", "kinetic_energy_and_motion": "O 74%, V 26%; stretches V–O"}, {"frequency_cm-1": 893, "symmetry": "Ag", "kinetic_energy_and_motion": "O 83%, V 17%; stretches V–O"}, {"frequency_cm-1": 933, "symmetry": "Ag", "kinetic_energy_and_motion": "O 82%, V 18%; stretches V–O"}], "optical_modes_by_where_symmetry_allows_them": {"Raman": "15Ag", "infrared": "18Au"}}, "structure": {"cell": {"a": 4.88, "b": 5.186, "c": 6.547, "alpha": 82.51, "beta": 88.49, "gamma": 66.7}, "sites": [["Cu", "1a", 0, 0, 0], ["V", "1b", 0, 0, 0.5], ["V", "2i", 0.3659, 0.3225, 0.7257], ["O", "2i", 0.2161, 0.2368, 0.9389], ["O", "2i", 0.2324, 0.2127, 0.5361], ["O", "2i", 0.2356, 0.8515, 0.2595], ["O", "2i", 0.2533, 0.6916, 0.6776]], "relaxed_in": "r²SCAN", "starting_structure": "a calculated one from the Open Quantum Materials Database"}, "ground_state": {"method": "r²SCAN", "program": "dft", "energy_above_hull_meV_per_atom": 27, "magnetic_order": "ferrimagnetic"}, "notes_on_the_results": {"notes": ["The lines' areas aren't calculated. The DFT code gives a magnet's only in a GGA, and in PBEsol without a U this one has no gap, or almost none.", "A separate calculation of its harmonic spectrum, by frozen waves, found no imaginary mode at its own wavevectors.", "The remaining notes are on the crystal's structure and ground state.", "The crystal's relaxation began in space group C2/m with 12 atoms in the primitive cell, and didn't keep that symmetry.", "Without a U, the gap in r²SCAN of a compound with moments on an open d shell can be several times too narrow."]}, "run_times": {"this_property": ["r²SCAN finite-difference Γ-point phonons with their ground state (12 atoms, 252 k-points, spin-polarised): 9.0 min on 16 vCPUs (AMD EPYC).", "PBEsol single point (12 atoms, 60 k-points, spin-polarised): 13 s on 4 vCPUs (AMD EPYC).", "Together these used 2.4 vCPU-hours."]}}